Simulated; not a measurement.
{"material": "amorphous SiO₂/largely crystalline HfO₂ with an oxide layer of 75% Ce and 25% Sc", "family": "dipole layers between amorphous silica and largely crystalline hafnia", "design": {"dopant": "Ce", "codopant": "Sc", "share": 25}, "added_cations_1e14_per_cm2": {"Ce": 5.44, "Sc": 1.81}, "method": "Learned potentials made this structure. NEP89 quenched the two films, and PET-MAD relaxed them, and then, with every mass set to 25 u, melted the middle of the stack at 5000 K, held it at 3200 K for 4.5 ps, cooled it to 1400 K in 9 ps and then to 100 K, and relaxed it. r²SCAN at 500 eV (PAW, Γ point, dipole correction) then relaxed it for up to 12 steps, towards 0.12 eV/Å. Atoms tagged 0 stayed where the potentials put them, and those tagged 2 moved as one body. The undoped stacks' and crystalline oxides' values were calculated beforehand in the DFT code, with the same PAW files. A threshold shift is the vacuum step of a blank, which is the same stack with a layer of HfO₂, less this stack's.", "check_against_measurements": "This method missed its check: for six elements, differences between mean shifts were 0.32 V off, where 0.25 was allowed and predicting no change gives 0.44. That supports a large change's direction, and not its size. The other quantities are unchecked. No measured shift was compared for Ce. Measured with Sc alone, in other stacks: −0.05 V for a whole film of its oxide, with fixed charge taken out (Adachi et al., ECS Transactions 11(4), 157, 2007).", "limits": "There is no silicon channel, gate metal or fixed charge, and the layer was put at the interface by hand. The potentials have no explicit long-range electrostatics. PET-MAD's energies favour large dipoles more than r²SCAN's do, so it probably exaggerates differences between layers. The slab's free faces can set its gap. The melt's height is fixed by an assumed volume for each oxide, which the added thickness mostly repeats.", "note": "This is one small glass. Its step scatters from glass to glass by 0.6 to 1.2 V, depending on the layer, so only the mean of many is a prediction. A state's shares are as the DFT code divides it among the atoms, and another division would give other shares.", "zero_of_the_shifts": "The blank only adds HfO₂ to HfO₂, which should shift nothing, yet its vacuum step lies 0.26 ± 0.05 V from that of the stack with no layer, for an unknown cause. So the zero of these shifts is unsure by about that much, and those from the blank were mostly more negative than the measured ones.", "threshold_shift_of_all_cells_V": {"mean": -0.376, "standard_error": 0.057, "cells": 125, "mean_from_the_stack_with_no_layer": -0.111}, "r2SCAN": {"vacuum_step_hafnia_less_silica_eV": -0.572, "slab_gap_eV": 1.205, "highest_filled_state_shares": {"Si": 0.0, "O": 0.95, "Hf": 0.05, "Sc": 0.0, "Ce": 0.0}, "lowest_empty_state_shares": {"Si": 0.0, "O": 0.04, "Hf": 0.0, "Sc": 0.0, "Ce": 0.96}, "threshold_shift_V": -1.294, "largest_force_left_eV_per_angstrom": 0.082, "dopants": {"Ce": {"effective_coordination_number": 5.18, "oxygen_bond_angstrom": 2.238, "share_of_its_oxygens_on_Si": 0.32, "share_of_its_oxygens_on_Hf": 0.6}, "Sc": {"effective_coordination_number": 5.93, "oxygen_bond_angstrom": 2.124, "share_of_its_oxygens_on_Si": 0.08, "share_of_its_oxygens_on_Hf": 0.67}}, "Si_O_Si_bridges": 43, "oxygens_on_one_Si": 10, "O_O_bonds": 0}, "structure_from_the_learned_potentials": {"cell_angstrom": [10.5, 10.5, 29.0], "elements": "Si O O O O Si O Si O O O O O O O O Si O O O O Si Si O Si Si Si Si O O O O O O O O O Si O O O Si Si O O O Si O Si Si Si Si O O Si O O O O O O O Si Si O O Si Si O Si O O O O O O O Hf O O O O O O Hf Hf Hf Hf Hf Hf Hf O O Hf Hf Hf Hf Hf Hf Hf Hf Hf Hf O O O O O Hf O O O Hf O O Hf O O O O O O O O O O O O O Hf O O Hf O O O O O Hf O O O O O Sc Sc O O Ce O O Ce O Ce Ce O O O O Ce O O O O Ce O O", "tags": "00000110011001011111111110001000100000011011111001110100100101001111111022111212111212111222212111111221221221112122111222122212221122221112211211111111111111111111111", "positions_angstrom": [[9.438, 1.567, 7.546], [3.667, 6.087, 7.706], [10.252, 8.343, 5.926], [7.912, 2.169, 7.699], [0.241, 3.894, 8.828], [10.374, 9.28, 11.897], [6.368, 8.37, 12.899], [0.986, 3.529, 7.454], [6.335, 0.138, 7.461], [6.659, 5.182, 11.588], [6.897, 10.343, 11.19], [3.45, 8.221, 9.229], [4.907, 9.695, 5.569], [2.829, 2.925, 12.735], [9.073, 8.654, 8.425], [1.549, 6.484, 13.221], [0.389, 5.613, 12.533], [10.185, 0.206, 11.212], [0.636, 5.388, 10.946], [1.666, 9.644, 15.302], [1.192, 9.241, 12.877], [5.089, 5.454, 11.118], [4.34, 2.855, 12.128], [8.927, 9.127, 12.681], [10.052, 4.901, 9.858], [6.342, 1.71, 7.816], [2.511, 9.424, 8.639], [1.383, 8.343, 6.129], [0.665, 1.569, 13.671], [2.467, 2.821, 7.576], [5.47, 8.047, 7.509], [5.261, 2.635, 7.0], [4.526, 3.924, 10.905], [9.355, 0.16, 6.766], [1.267, 4.969, 6.78], [10.402, 2.577, 6.69], [9.43, 6.233, 9.166], [3.481, 10.419, 5.981], [10.253, 1.352, 8.94], [1.846, 10.42, 9.737], [5.182, 6.364, 9.755], [2.72, 5.62, 6.459], [5.293, 8.416, 14.193], [8.857, 4.092, 10.572], [5.983, 1.706, 9.371], [4.216, 6.037, 12.326], [1.223, 2.653, 12.624], [7.583, 8.795, 6.181], [6.082, 9.27, 6.646], [6.215, 1.278, 10.896], [2.495, 9.707, 13.903], [9.181, 7.731, 9.735], [2.229, 6.995, 5.696], [1.108, 2.259, 11.04], [9.071, 9.065, 6.837], [2.196, 9.582, 5.41], [7.034, 4.637, 15.467], [1.453, 8.596, 7.735], [3.56, 4.339, 5.793], [7.83, 7.969, 10.635], [3.37, 10.364, 7.621], [10.433, 8.18, 10.698], [4.518, 7.212, 8.518], [3.714, 2.834, 6.48], [7.155, 2.421, 11.54], [0.205, 8.527, 17.811], [7.479, 8.992, 11.867], [7.716, 3.925, 11.688], [7.648, 0.671, 17.59], [0.657, 0.957, 10.187], [4.737, 1.386, 11.548], [3.457, 1.497, 5.55], [0.409, 9.731, 21.563], [3.914, 1.957, 21.771], [0.451, 3.383, 18.021], [5.624, 2.114, 16.107], [2.1, 0.571, 19.705], [7.412, 0.485, 23.152], [3.812, 3.366, 17.927], [7.408, 9.731, 21.565], [5.254, 6.869, 14.72], [4.104, 6.069, 17.825], [9.176, 3.322, 19.902], [5.66, 6.892, 23.583], [7.38, 4.647, 19.459], [3.912, 0.483, 23.15], [9.134, 2.088, 18.173], [7.433, 10.004, 19.402], [0.363, 0.895, 15.573], [2.16, 8.322, 22.047], [9.161, 3.075, 22.067], [9.159, 4.449, 23.536], [2.162, 1.635, 23.587], [9.086, 7.223, 18.313], [5.661, 8.322, 22.047], [0.397, 9.912, 19.384], [2.2, 2.044, 18.307], [3.329, 6.2, 14.148], [5.698, 7.27, 18.336], [3.941, 4.699, 19.435], [3.938, 10.011, 19.402], [7.41, 5.742, 23.162], [3.91, 5.742, 23.161], [5.719, 8.568, 19.918], [9.16, 6.891, 23.582], [5.659, 9.696, 23.514], [2.171, 5.808, 19.565], [2.158, 4.449, 23.536], [5.662, 3.074, 22.068], [7.635, 0.725, 14.488], [8.319, 7.737, 15.421], [2.164, 3.318, 19.952], [0.41, 5.741, 23.16], [0.228, 5.953, 17.801], [3.908, 4.482, 21.582], [0.411, 0.485, 23.15], [7.448, 3.243, 17.992], [1.927, 6.814, 15.748], [7.403, 8.609, 17.879], [0.409, 4.483, 21.581], [5.66, 4.45, 23.536], [7.411, 4.484, 21.581], [2.126, 8.599, 19.825], [0.411, 1.96, 21.772], [9.163, 9.694, 23.515], [2.159, 6.891, 23.581], [4.095, 8.625, 17.934], [3.911, 7.205, 21.766], [0.41, 7.205, 21.764], [9.161, 8.321, 22.048], [9.149, 5.853, 19.784], [9.186, 0.604, 19.634], [2.162, 3.074, 22.067], [9.162, 1.634, 23.589], [7.41, 7.205, 21.764], [7.412, 1.96, 21.773], [2.959, 4.47, 15.017], [0.432, 0.788, 17.741], [0.406, 4.74, 19.524], [5.663, 1.634, 23.59], [2.162, 9.696, 23.516], [5.732, 0.582, 19.547], [9.142, 8.554, 19.886], [3.906, 9.73, 21.562], [7.603, 9.767, 15.975], [5.593, 2.096, 18.161], [1.88, 2.237, 16.162], [5.745, 9.431, 15.3], [0.776, 4.45, 15.954], [3.816, 0.865, 17.868], [9.527, 6.42, 12.88], [2.263, 7.331, 17.928], [3.648, 8.506, 13.761], [7.427, 2.612, 14.881], [7.649, 6.036, 14.208], [9.831, 5.634, 15.301], [5.669, 5.866, 19.786], [5.22, 3.094, 13.48], [9.542, 2.409, 16.046], [3.828, 2.347, 15.135], [7.391, 6.097, 17.945], [9.626, 9.855, 15.542], [3.299, 0.567, 13.866], [8.241, 4.005, 13.204], [10.484, 7.908, 15.002], [5.638, 3.355, 19.892], [0.535, 4.062, 13.122]]}, "structure_after_r2SCAN": {"cell_angstrom": [10.5, 10.5, 29.0], "elements": "Si O O O O Si O Si O O O O O O O O Si O O O O Si Si O Si Si Si Si O O O O O O O O O Si O O O Si Si O O O Si O Si Si Si Si O O Si O O O O O O O Si Si O O Si Si O Si O O O O O O O Hf O O O O O O Hf Hf Hf Hf Hf Hf Hf O O Hf Hf Hf Hf Hf Hf Hf Hf Hf Hf O O O O O Hf O O O Hf O O Hf O O O O O O O O O O O O O Hf O O Hf O O O O O Hf O O O O O Sc Sc O O Ce O O Ce O Ce Ce O O O O Ce O O O O Ce O O", "tags": "00000110011001011111111110001000100000011011111001110100100101001111111022111212111212111222212111111221221221112122111222122212221122221112211211111111111111111111111", "positions_angstrom": [[9.438, 1.567, 7.546], [3.667, 6.087, 7.706], [10.252, 8.343, 5.926], [7.912, 2.169, 7.699], [0.241, 3.894, 8.828], [10.391, 9.264, 11.893], [6.41, 8.319, 12.882], [0.986, 3.529, 7.454], [6.335, 0.138, 7.461], [6.709, 5.156, 11.558], [6.92, 10.317, 11.186], [3.45, 8.221, 9.229], [4.907, 9.695, 5.569], [2.879, 2.911, 12.701], [9.073, 8.654, 8.425], [1.63, 6.461, 13.199], [0.455, 5.607, 12.512], [10.197, 0.2, 11.226], [0.685, 5.417, 10.918], [1.765, 9.58, 15.264], [1.226, 9.214, 12.85], [5.14, 5.432, 11.095], [4.39, 2.846, 12.11], [8.948, 9.097, 12.674], [10.079, 4.913, 9.859], [6.342, 1.71, 7.816], [2.511, 9.424, 8.639], [1.383, 8.343, 6.129], [0.735, 1.578, 13.678], [2.467, 2.821, 7.576], [5.47, 8.047, 7.509], [5.261, 2.635, 7.0], [4.574, 3.905, 10.878], [9.355, 0.16, 6.766], [1.267, 4.969, 6.78], [10.402, 2.577, 6.69], [9.43, 6.233, 9.166], [3.481, 10.419, 5.981], [10.253, 1.352, 8.94], [1.844, 10.414, 9.738], [5.199, 6.359, 9.743], [2.72, 5.62, 6.459], [5.338, 8.372, 14.171], [8.922, 4.086, 10.606], [5.978, 1.68, 9.366], [4.287, 6.001, 12.32], [1.277, 2.642, 12.603], [7.583, 8.795, 6.181], [6.082, 9.27, 6.646], [6.247, 1.255, 10.885], [2.556, 9.666, 13.849], [9.193, 7.729, 9.73], [2.229, 6.995, 5.696], [1.129, 2.247, 11.027], [9.071, 9.065, 6.837], [2.196, 9.582, 5.41], [7.035, 4.646, 15.437], [1.453, 8.596, 7.735], [3.56, 4.339, 5.793], [7.844, 7.945, 10.63], [3.37, 10.364, 7.621], [10.45, 8.187, 10.675], [4.518, 7.212, 8.518], [3.714, 2.834, 6.48], [7.208, 2.396, 11.489], [0.319, 8.4, 17.746], [7.508, 8.968, 11.86], [7.757, 3.893, 11.689], [7.766, 0.561, 17.568], [0.656, 0.95, 10.186], [4.779, 1.369, 11.552], [3.457, 1.497, 5.55], [0.532, 9.584, 21.527], [4.036, 1.811, 21.736], [0.581, 3.255, 17.999], [5.716, 2.015, 16.073], [2.208, 0.426, 19.669], [7.535, 0.338, 23.116], [3.921, 3.234, 17.864], [7.531, 9.584, 21.529], [5.294, 6.829, 14.711], [4.223, 5.93, 17.796], [9.297, 3.188, 19.866], [5.783, 6.745, 23.547], [7.496, 4.516, 19.423], [4.034, 0.337, 23.115], [9.26, 1.955, 18.178], [7.549, 9.862, 19.384], [0.47, 0.809, 15.557], [2.283, 8.176, 22.012], [9.284, 2.929, 22.032], [9.282, 4.303, 23.501], [2.284, 1.488, 23.551], [9.195, 7.092, 18.268], [5.783, 8.175, 22.012], [0.511, 9.769, 19.353], [2.323, 1.904, 18.282], [3.392, 6.136, 14.142], [5.811, 7.13, 18.314], [4.06, 4.555, 19.393], [4.063, 9.871, 19.378], [7.532, 5.595, 23.126], [4.032, 5.595, 23.126], [5.844, 8.43, 19.888], [9.282, 6.744, 23.547], [5.782, 9.549, 23.479], [2.281, 5.666, 19.517], [2.281, 4.303, 23.5], [5.784, 2.927, 22.032], [7.736, 0.679, 14.513], [8.462, 7.631, 15.479], [2.295, 3.175, 19.914], [0.533, 5.594, 23.125], [0.339, 5.819, 17.738], [4.031, 4.335, 21.547], [0.534, 0.338, 23.115], [7.583, 3.124, 17.935], [2.021, 6.759, 15.711], [7.506, 8.488, 17.846], [0.532, 4.336, 21.545], [5.783, 4.303, 23.5], [7.534, 4.337, 21.546], [2.232, 8.457, 19.784], [0.533, 1.813, 21.736], [9.286, 9.548, 23.48], [2.282, 6.744, 23.545], [4.214, 8.494, 17.912], [4.033, 7.059, 21.73], [0.532, 7.058, 21.728], [9.283, 8.174, 22.012], [9.272, 5.723, 19.737], [9.308, 0.468, 19.617], [2.285, 2.927, 22.032], [9.284, 1.487, 23.554], [7.533, 7.058, 21.729], [7.535, 1.813, 21.737], [2.978, 4.396, 14.976], [0.538, 0.658, 17.706], [0.522, 4.615, 19.498], [5.786, 1.488, 23.554], [2.284, 9.55, 23.48], [5.856, 0.442, 19.52], [9.265, 8.412, 19.839], [4.028, 9.583, 21.527], [7.705, 9.679, 15.965], [5.71, 1.954, 18.14], [2.001, 2.116, 16.142], [5.835, 9.359, 15.283], [0.828, 4.322, 15.94], [3.946, 0.734, 17.857], [9.608, 6.426, 12.887], [2.381, 7.2, 17.91], [3.712, 8.472, 13.717], [7.573, 2.565, 14.976], [7.688, 5.993, 14.186], [9.914, 5.511, 15.241], [5.783, 5.726, 19.758], [5.271, 3.099, 13.458], [9.683, 2.344, 16.031], [3.934, 2.3, 15.11], [7.509, 5.965, 17.924], [9.728, 9.77, 15.49], [3.335, 0.536, 13.807], [8.258, 3.964, 13.212], [10.59, 7.822, 14.997], [5.757, 3.214, 19.839], [0.581, 4.052, 13.079]]}, "run_times": ["melt and quench of 2 cells with the learned potential PET-MAD, 64 runs (167 atoms): 2,553 to 7,236 s each on 4 vCPUs (AMD EPYC, Intel Xeon).", "r²SCAN relaxation, 128 runs (167 atoms): 514 to 8,829 s each on 16 vCPUs (AMD EPYC, Intel Xeon).", "HSE06 single point, 4 runs (167 atoms): 463 to 1,348 s each on 16 vCPUs (AMD EPYC, Intel Xeon)."]}